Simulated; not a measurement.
{"property": "capture of carriers at a defect's level", "host": "Hf₀.₅Zr₀.₅O₂ in hafnia's polar orthorhombic form, with Hf and Zr in alternate (001) planes", "formula": "HfZrO4", "space_group": "Pc", "defect": "Mg on a site of Hf next to an interstitial H", "symbol": "Mg_Hf–H_i", "level": "(0/-1)", "method": "Every value is calculated by DFT, and not measured, in our plane-wave PAW DFT code. Each is under its method's name: the screened hybrid HSE06; DD-r²SCAN, which is r²SCAN with a share of 1/ε∞ = 0.205 of unscreened exact exchange; the middle-range hybrid HISS; or plain r²SCAN, whose gap is too narrow. The cell has 144 sites, on r²SCAN's lattice, with one mean-value k-point and smooth cutoffs centred on 510 eV (HSE06 and HISS) and 540 eV (DD-r²SCAN and r²SCAN). Each charge's start came from a search of many sites, shapes and spins in r²SCAN and HSE06, on an earlier build. HSE06 relaxed those starts. To find two states that a downhill path joins, one charge's structure is then given the other charge and relaxed. Each method relaxed both states at those spins, and followed each along the line through the minima, with closed shells kept unpolarised. Lower electronic states were searched for at both minima's structures, and not at the other points. The points take a looser SCF tolerance than the default, which moved a test's energy by under 0.2 meV. Where the carrier leaves its orbital on the defect, the difference of the two curves is extended as a straight line. Levels have Kumagai and Oba's correction (Phys. Rev. B 89, 195205), and count from that method's own band edges. The ions beyond the cell are added, as a second vibration that a point charge displaces, to the relaxation energies, Huang–Rhys factors, light, barriers and cross-sections. Cross-sections follow Alkauskas, Yan and Van de Walle (Phys. Rev. B 90, 075202), on each method's anharmonic curves. All take HSE06's electron–phonon coupling with the bands within 26 meV of the edge, uncorrected for the cell's charge, and a point charge's Sommerfeld factor at HSE06's harmonic mean mass. That analysis is by our own code. There is no spin–orbit coupling, dispersion term, vibrational entropy or narrowing of the gap by vibrations.", "lab_check": {"result": "This kind missed most of the marks that were set before it was compared with measurements. Only its levels passed. The figures are HSE06's, mostly for Si, Ge and GaN, and no gate oxide or silicon nitride was checked.", "levels": "Passed in HSE06 and DD-r²SCAN, and missed in the other two. 55 of 57 were found, and missed by 0.13 eV on average (10% of the gap), and by up to 0.67. DD-r²SCAN's missed by 0.13, HISS's by 0.18 and r²SCAN's by 0.28. Differences within a host missed by 0.14 eV, which is 90% of their mean size, though those over 0.2 eV had the right sign in 93% of pairs. The only three in oxides (Ga₂O₃ and ZnO) were all about 0.4 eV too shallow (34 to 71% of their depth). HSE06's gaps of GaN and AlN are 8% too narrow, and the other hybrids' 5 to 16% too wide. Oxides' gaps may be further off.", "relaxation_energies": "Missed. 20 were too large by 0.17 eV on average (53% of the measured mean), as an offset and not a factor, and the other hybrids' were larger still. In GaN about 0.07 eV of that comes from how the measured ones are defined. Changes within a host were good to 28%, and those over 0.1 eV had the right sign in 96% of pairs. Ten phonon energies were 37% too low, largely as they leave out the ions beyond the cell.", "light": "Missed. All 16 energies were too low, by 0.45 eV on average (17%; DD-r²SCAN's missed by 12% and HISS's by 11%) and by up to 1.3 in ZnO, though changes over 0.2 eV within a host all had the right sign. Ten widths in GaN were within 11% on average, but their order was unreliable.", "cross_sections": "Missed badly. 30 of 44 got a value. The 16 that release under three times their relaxation energy were off by a median factor of 10, and by up to 10⁵. The other 14 were off by a median factor of about 6,000, and by up to 10¹⁰ or more, nearly all too low, as were all 7 at attractive centres.", "barriers": "Missed. The cross-sections' own had a value for only 11, which missed by 0.02 eV on average, or as much as their size. Of the 16 classical barriers on the curves, 8 were under 0.1 eV, and the rest were 0.12 to 2.3 eV. So a high barrier or a small cross-section here doesn't show that the real capture is slow."}, "known_error": "A random sample, of 69 levels of 25 defects, was repeated in HSE06 in a cell about twice as large, at one k-point. In gaps over 2 eV the levels moved by 0.3% of the gap on average, the relaxation energies by 1.5% of their mean and the barriers by 5% of theirs. In narrower gaps those were 1.3%, 7% and 27%, the last mostly in a few cases. Cross-sections typically moved under twofold, but at worst by over 10⁵ (in Ge). By the later, fuller set of those repeats, about one in nine distances between the minima, and one in seven Huang–Rhys factors, moved by 10% or more. Searching 26 crossings in all coordinates changed their barriers by about 20% of their mean, and lowered 5 by over 0.1 eV. In a small cell, VASP's HSE06 repeated 172 sums of the two relaxation energies to 0.3% of their mean in the wider gaps, and to 0.5% in the narrower. In one more it ended in another electronic state, and was 55% higher. A barrier that rests on an extended curve is rough. Searching 61 defects again, with three times the random moves, found a lower state at 7 of their 183 stable charges (4%).", "definitions": "Q is the mass-weighted distance along the straight line from the higher charge's minimum (x = 0) to the lower's (x = 1). A charge's relaxation energy is its energy at the other's structure above its own minimum. Its phonon energy is from the cell's curvature along Q about that minimum, and its Huang–Rhys factor counts the phonons in its relaxation. A barrier on the curves is the least classical energy at which the two states meet, with the carrier at its band's edge. Tunnelling or a crossing off the line can make a real activation energy far lower, and a repulsive centre's field adds to it. Marcus's is (released − λ)²/4λ, for the mean relaxation energy λ, where the two are within twofold. A capture is inverted if it releases more than the final charge's relaxation energy. Light's energies are vertical ones, between the level and that band's edge. They're given where they lie in the gap and both charges keep the carrier on the defect, and don't show that it glows. A width is at half height, for a Gaussian. It takes one vibration along the line for all those in the cell, and so is narrower than they would give wherever soft and stiff ones both take part. A cross-section is for direct capture by many phonons alone, into one final structure, and is the coefficient over √(3kT/m), with the density-of-states mass. It leaves out capture through excited or hydrogen-like states, other vibrations, Auger capture and light, so a real one can be far larger. The carrier is taken to be in its band, though many oxides trap holes by themselves. A host's atom between the sites, with an empty site beside it, has sometimes just swung aside by about 1 Å, with its bonds whole. A small v is a vacancy.", "notes_with_values_in_HSE06_unless_they_name_another_method": ["In this host HSE06 traps a hole with no defect, about 0.35 eV from its band's edge. So a defect binds one only by as much as its level is deeper than that.", "Some of these results are doubtful; see the notes after them."], "band_gap_eV": {"HSE06": 5.62, "DD-r²SCAN": 6.33, "HISS": 6.49, "r²SCAN": 4.47}, "level_above_valence_band_eV": {"HSE06": 0.71, "DD-r²SCAN": 1.05, "HISS": 1.15, "r²SCAN": 0.06}, "distance_between_the_minima_u½Å": {"HSE06": 3.97, "DD-r²SCAN": 3.97, "HISS": 3.93, "r²SCAN": 3.66}, "longest_move_of_an_atom_Å": {"HSE06": 0.59, "DD-r²SCAN": 0.58, "HISS": 0.54, "r²SCAN": 0.55}, "part_of_each_relaxation_energy_from_ions_beyond_the_cell_eV": 0.29, "states": [{"charge": 0, "net_spin_μB": 1, "structure_in_HSE06": "One H lies between the sites, with 1 O at 0.97 Å. One Mg lies on a 7-fold site of Hf, with 6 O at 2.06 to 2.24 Å and 1 H at 2.26 Å. Those two atoms are 2.26 Å apart. Of the host's other atoms, these have drawn together: O–Hf from 3.44 to 2.76 Å.", "relaxation_is_a_rough_one_from_an_extended_curve_in": "HSE06, DD-r²SCAN and r²SCAN", "relaxation_energy_eV": {"HSE06": 1.31, "DD-r²SCAN": 1.2, "HISS": 1.25, "r²SCAN": 0.99}, "phonon_energy_meV": {"HSE06": 28, "DD-r²SCAN": 29, "HISS": 30, "r²SCAN": 23}, "Huang_Rhys_factor": {"HSE06": 40.0, "DD-r²SCAN": 35.0, "HISS": 35.0, "r²SCAN": 34.0}}, {"charge": -1, "net_spin_μB": 0, "structure_in_HSE06": "One H lies between the sites, with 1 O at 0.96 Å. One Mg lies on a 7-fold site of Hf, with 7 O at 2.07 to 2.45 Å and 1 H at 2.21 Å. Those two atoms are 2.21 Å apart.", "relaxation_energy_eV": {"HSE06": 1.82, "DD-r²SCAN": 1.84, "HISS": 1.91, "r²SCAN": 1.5}, "phonon_energy_meV": {"HSE06": 31, "DD-r²SCAN": 31, "HISS": 32, "r²SCAN": 30}, "Huang_Rhys_factor": {"HSE06": 53.0, "DD-r²SCAN": 53.0, "HISS": 54.0, "r²SCAN": 44.0}}], "electron_capture": {"reaction": "Mg_Hf–H_i(0) + e⁻ → Mg_Hf–H_i(-1)", "centre": "neutral", "energy_released_eV": {"HSE06": 4.91, "DD-r²SCAN": 5.28, "HISS": 5.35, "r²SCAN": 4.41}, "Marcus's_barrier_eV": {"HSE06": 1.79, "DD-r²SCAN": 2.32, "HISS": 2.24, "r²SCAN": 2.01}, "emitted_light_eV": {"HSE06": 3.09, "DD-r²SCAN": 3.44, "HISS": 3.43, "r²SCAN": 2.9}, "its_width_at_0_K_eV": {"HSE06": 0.63, "DD-r²SCAN": 0.62, "HISS": 0.63, "r²SCAN": 0.6}, "direct_multiphonon_cross_section_at_300_K_cm²": {"HSE06": "under 1e-24", "DD-r²SCAN": "under 1e-24", "HISS": "under 1e-24", "r²SCAN": "under 1e-24"}, "in_HSE06": {"coupling_eV_per_u½Å": 0.011, "coupling_taken_at": "Mg_Hf–H_i(0)", "Sommerfeld_factor_at_300_K": 1.0}}, "hole_capture": {"reaction": "Mg_Hf–H_i(-1) + h⁺ → Mg_Hf–H_i(0)", "centre": "attractive", "energy_released_eV": {"HSE06": 0.71, "DD-r²SCAN": 1.05, "HISS": 1.15, "r²SCAN": 0.06}, "barrier_rests_on_an_extended_curve_in": "HSE06, DD-r²SCAN, HISS and r²SCAN", "barrier_on_the_curves_eV": {"HSE06": 0.09, "DD-r²SCAN": 0.01, "HISS": 0.04}, "Marcus's_barrier_eV": {"HSE06": 0.12, "DD-r²SCAN": 0.04, "HISS": 0.03, "r²SCAN": 0.28}, "absorbed_light_that_frees_the_carrier_eV": {"HSE06": 2.53, "DD-r²SCAN": 2.9, "HISS": 3.06, "r²SCAN": 1.56}, "doubts_on_the_cross_section": "A value over 1.7e-14 cm² passes what s-wave scattering allows at 300 K, so it only shows that the capture is very fast.", "direct_multiphonon_cross_section_at_300_K_cm²": {"HSE06": 2.8e-14, "DD-r²SCAN": 6.2e-13, "HISS": 1.3e-13, "r²SCAN": 5e-17}, "its_range_among_the_hybrids_in_decades": 1.3, "in_HSE06": {"coupling_eV_per_u½Å": 0.038, "coupling_taken_at": "Mg_Hf–H_i(0)", "Sommerfeld_factor_at_300_K": 9.0, "coefficient_at_300_K_cm³_per_s": 2e-07, "cross_section_cm²": {"150 K": 1.7e-14, "450 K": 3.4e-14}, "its_activation_energy_near_300_K_eV": 0.02}}, "agreement_between_methods": {"the_level_lies": {"in the gap's lower half": "HSE06, DD-r²SCAN, HISS and r²SCAN"}, "the_lower_barrier_on_the_curves_is": {"the hole's": "HSE06, DD-r²SCAN, HISS and r²SCAN"}, "the_electron's_capture_is": {"inverted": "HSE06, DD-r²SCAN, HISS and r²SCAN"}, "the_hole's_capture_is": {"not inverted": "HSE06, DD-r²SCAN, HISS and r²SCAN"}, "range_of_λ_among_the_hybrids_as_percent_of_its_mean": 4}, "atoms_in_HSE06": {"orbital_that_takes_the_carrier": "By Löwdin's projections at x = 0.4 and one k-point, which can make like atoms differ, it has 44% on O10 (mostly p) and 35% on O13 (mostly p), and 6% on the half of the atoms that is furthest from the defect.", "bonds_and_near_distances_that_change_most_Å_from_0_to_-1": ["O10–Mg1 2.891 → 2.174", "O10–Hf2 2.758 → 3.382", "O10–O13 2.21 → 2.76", "O6–Mg1 2.173 → 2.447", "O12–Zr2 2.128 → 2.269", "O3–Mg1 2.056 → 2.164", "Zr2–O10 2.079 → 1.977"], "columns": "atom | place at x = 0, in Å from the defect's middle | move to x = 1, in Å | moments at x = 0 and 1, in μB | Bader charges likewise", "nearest_atoms": ["H1 | 0.03 -1.12 -0.11 | -0.05 -0.06 0.03 | 0.00 0.00 | 0.57 0.57", "Mg1 | -0.03 1.12 0.11 | 0.10 -0.14 0.22 | 0.01 0.00 | 1.77 1.77", "O1 | -0.81 -0.78 -0.42 | -0.01 -0.02 -0.03 | 0.00 0.00 | -1.37 -1.35", "O2 | 1.70 -0.17 -0.49 | 0.04 -0.03 -0.05 | 0.00 0.00 | -1.41 -1.40", "O3 | 1.11 2.32 -1.12 | -0.01 -0.04 0.05 | 0.00 0.00 | -1.43 -1.43", "O4 | -1.41 1.86 1.45 | -0.01 0.02 0.01 | 0.01 0.00 | -1.41 -1.41", "O5 | 1.25 2.17 1.46 | 0.01 0.09 0.05 | 0.01 0.00 | -1.41 -1.41", "O6 | -1.63 1.93 -1.13 | -0.03 0.01 0.00 | 0.00 0.00 | -1.40 -1.38", "O7 | 1.01 -2.82 -1.07 | -0.01 -0.01 0.00 | 0.00 0.00 | -1.40 -1.40", "Zr1 | -0.32 -1.87 -2.42 | 0.00 0.00 0.00 | 0.00 0.00 | 2.73 2.72", "O8 | 1.20 -2.75 1.48 | 0.06 -0.08 -0.03 | 0.00 0.00 | -1.40 -1.40", "Hf1 | 2.65 -1.80 0.19 | 0.01 -0.01 0.01 | 0.00 0.00 | 2.76 2.76", "O10 | 0.51 -0.06 2.69 | 0.03 -0.10 -0.58 | 0.55 0.00 | -1.00 -1.38", "O11 | -0.92 -0.90 4.70 | 0.01 0.07 -0.11 | 0.00 0.00 | -1.37 -1.38", "O13 | 1.74 -0.17 4.52 | 0.00 0.02 0.07 | 0.36 0.00 | -1.16 -1.38", "Hf2 | -0.02 0.86 5.24 | 0.02 0.00 0.05 | 0.00 0.00 | 2.79 2.77"]}, "curves_in_HSE06": {"columns": "x | Q in u½Å | the cell's energy in eV above its own minimum, of Mg_Hf–H_i(0) | of Mg_Hf–H_i(-1). Brackets mark a point that the curve leaves out, as one charge's electrons are changing their state there or before it, and a dash one that wasn't obtained.", "points": ["-1.10 | -4.37 | 2.654 | (7.611)", "-0.85 | -3.39 | 1.442 | 5.751", "-0.59 | -2.36 | 0.633 | 4.116", "-0.33 | -1.32 | 0.180 | 2.792", "0.00 | 0.00 | 0.000 | 1.533", "0.20 | 0.79 | 0.054 | 0.975", "0.40 | 1.59 | 0.193 | 0.552", "0.60 | 2.38 | 0.384 | 0.252", "0.80 | 3.18 | (0.579) | 0.066", "1.00 | 3.97 | (0.667) | 0.000", "1.30 | 5.14 | (0.844) | 0.183", "1.52 | 6.03 | (1.304) | 0.660", "1.71 | 6.81 | (2.088) | 1.462", "1.89 | 7.52 | – | 2.664"]}, "host_crystal": {"primitive_cell_Å": ["0.0000 5.0511 0.0000", "-0.0077 0.0000 5.0781", "5.2654 0.0000 -0.0080"], "supercell_matrix": [[-2, 1, -1], [1, -2, -1], [-1, -2, 1]], "nearest_image_Å": 12.5, "means_over_directions_in_r²SCAN": {"optical_permittivity": 4.88, "static_permittivity": 23.6, "mean_longitudinal_optical_phonon_meV": 83}, "masses_of_one_band_and_valley_in_HSE06": {"electron": {"density_of_states": 1.8, "harmonic_mean": 1.8}, "hole": {"density_of_states": 2.5, "harmonic_mean": 1.7}}}, "notes_on_the_results": {"notes_with_values_in_HSE06_unless_they_name_another_method": ["This Mg_Hf–H_i(0) lies 0.18 eV above the lowest that was found at that charge, and so is metastable. The level between the two charges' lowest states is at 0.89 eV from the valence band's edge.", "Mg_Hf–H_i(0) is never the lowest charge (a negative U), by at least 0.40 eV: +1 and -1 are equal at 1.29 eV from the valence band's edge.", "In HISS the carrier changes its orbital on the defect between the minima. The curves keep to one orbital, so barriers beyond that change are less sure.", "With no defect, this host traps two holes in HSE06 as an O–O bond, and this level is little deeper than that, if at all. "]}, "run_times": ["HSE06 relaxation and search for lower electronic states in our DFT code, 4 runs (145 atoms): 35 to 70 s each on one H100.", "HSE06 in our DFT code: both charges' relaxations, the points of both curves, and the searches for lower electronic states (145 atoms): 343 s on one H100.", "HSE06 relaxation of the perfect supercell, and band edges in the primitive cell, in our DFT code (144 atoms): 24 s on one H200.", "HSE06 electron–phonon couplings with the band edges in our DFT code (145 atoms): 107 s on one H100.", "DD-r²SCAN in our DFT code: both charges' relaxations, the points of both curves, and the searches for lower electronic states (145 atoms): 337 s on one H100.", "DD-r²SCAN relaxation of the perfect supercell, and band edges in the primitive cell, in our DFT code (144 atoms): 24 s on one H200.", "HISS in our DFT code: both charges' relaxations, the points of both curves, and the searches for lower electronic states (145 atoms): 352 s on one H100.", "HISS relaxation of the perfect supercell, and band edges in the primitive cell, in our DFT code (144 atoms): 34 s on one H200.", "r²SCAN in our DFT code: both charges' relaxations, the points of both curves, and the searches for lower electronic states (145 atoms): 1,131 s on 32 vCPUs (Intel Xeon 6975P-C).", "r²SCAN relaxation of the perfect supercell, and band edges in the primitive cell, in our DFT code (144 atoms): 17 s on 32 vCPUs (AMD EPYC)."]}